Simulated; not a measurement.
{"formula": "CaAg2CuF6", "space_group": "P2_1/c", "property": "a calculation that gave no result", "of": {"calculation": "magnetocrystalline anisotropy", "settings": {"functional": "r2SCAN", "self-consistent": false}}, "method": {"name": "magnetocrystalline anisotropy, for the crystal as relaxed in r²SCAN+U (U = 3 eV on Cu)", "program": "dft"}, "notes": ["The remaining notes are on the crystal's structure and ground state.", "In our tests on five chlorides and bromides, the gap in r²SCAN with a U was up to 1.5 eV too narrow. We have tested no fluoride, whose gap may be several eV too narrow.", "r²SCAN+U can choose the wrong magnetic order, or give one to a crystal that really has none.", "Where Cu is beyond divalent, the gap and the moments can be false: r²SCAN with a U gave both to LaCuO₃, whose films are paramagnetic metals (Wang et al., arXiv:2504.07369, 2025)."], "caution": "The crystal's structure or ground state is in some doubt; see the notes after the results.", "structure": {"cell": {"a": 5.64, "b": 5.706, "c": 10.057, "beta": 121.78}, "sites": [["Ag", "4e", 0.2709, 0.0462, 0.754], ["Ca", "2a", 0, 0, 0], ["Cu", "2d", 0.5, 0, 0.5], ["F", "4e", 0.1415, 0.043, 0.2509], ["F", "4e", 0.2858, 0.6911, 0.0581], ["F", "4e", 0.3727, 0.2239, 0.0564]], "relaxed_in": "r²SCAN+U (U = 3 eV on Cu)", "starting_structure": "a calculated one from the Alexandria database"}, "ground_state": {"method": "r²SCAN+U", "program": "dft", "energy_above_hull_meV_per_atom": 48, "magnetic_order": "ferromagnetic", "kind_of_order_is_decided_in_this_method": false}, "notes_on_the_results": {"notes": ["The anisotropy is not settled, since second variation couldn't be solved, and self-consistent runs alone aren't made for an order of so low a symmetry. The finest k-mesh has 36 points, with a smearing of 0.05 eV.", "The remaining notes are on the crystal's structure and ground state.", "The magnetic order is undecided, since the lowest states are too close to rank with confidence."]}, "run_times": {"this_calculation": ["r²SCAN single point with force-theorem magnetic anisotropy, stopped by an error (20 atoms, 36 k-points, spin-polarised): 36 s on 16 vCPUs (AMD EPYC).", "r²SCAN single point (20 atoms, 36 k-points, spin-polarised): 55 s on 4 vCPUs (AMD EPYC).", "pymatgen, Ewald sums of magnetic dipoles: 1 s on 4 vCPUs (AMD EPYC).", "Together these used 13 vCPU-minutes."]}}